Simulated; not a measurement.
{"formula": "Na3PaGe2Te6", "space_group": "C2/m", "property": "orbital make-up of the electronic states", "method": {"name": "r²SCAN+rVV10, with Löwdin's projections of the states", "program": "our DFT code", "known_error": "In our tests on 61 crystals, our DFT code and VASP agreed within 0.05 eV on a centre and 1 point on a share nine times in ten, but another choice of orbitals often changes a share by 10 to 60% of itself, and typically moves a centre by 0.1 eV, or by 0.3 for an early metal's d and 0.7 for a metal's p."}, "notes": ["Our DFT code projects the states on free atoms' orbitals, made orthogonal by Löwdin's method, and our own script averages over energy, so counts and shares are approximate.", "A shell's centre is the mean energy of the middle 80% of its filled states, over all its element's atoms, and its marks are the means around their 10% and 90% points. Its count includes its share of the bonds, so a formally empty shell has one too.", "Energies are from the valence-band top, and states are counted down to −12 eV, or −17 for Pa 6d, Ge 4s, Ge 4p, Te 5s and Te 5p. A shell may have gaps between its marks, so its centre is a mean and needn't be a level. Weight in a distant band can pull a mark far out, and the centre too.", "In reality the 5f states of Pa are much changed by spin–orbit coupling and by correlation, which are left out, so their figures are only a rough guide.", "The shares of the highest filled and the lowest empty state are means over any states that are degenerate with them. Those within 0.3 eV can differ, since a flatter band nearby can outweigh that state.", "The rest of the states lies in shells that aren't named, such as most elements' outer s, or in no orbital, as between the atoms. Most metals' empty p shells aren't projected on, so their neighbours' counts and shares take in part of that weight.", "The d shell of Pa is wide enough to take in part of the neighbours' states, so its weight in the filled states can be too high.", "These states are calculated without spin–orbit coupling, which would split Te 5p.", "The remaining notes are on the crystal's structure and ground state.", "Few compounds of Pa have been made, so a missing competing phase is likelier than usual.", "Without spin–orbit coupling, a narrow gap in r²SCAN+rVV10 of a compound of Sb, Te, Hg or Tl can be too wide as well as too narrow.", "With spin–orbit coupling a gap in r²SCAN+rVV10 is usually too narrow, so it needn't be nearer the real one than the gap without."], "values": {"filled_shells": {"Pa 6d": {"electrons_per_atom": 2.9, "centre_eV": null, "lower_mark_eV": null, "upper_mark_eV": -0.8}, "Pa 5f": {"electrons_per_atom": 1.7, "centre_eV": -0.98, "lower_mark_eV": -2.5, "upper_mark_eV": -0.3}, "Ge 4s": {"electrons_per_atom": 1.9, "centre_eV": -6.63, "lower_mark_eV": -10.5, "upper_mark_eV": -0.5}, "Ge 4p": {"electrons_per_atom": 2.0, "centre_eV": null, "lower_mark_eV": null, "upper_mark_eV": -1.6}, "Te 5s": {"electrons_per_atom": 1.7, "centre_eV": -10.48, "lower_mark_eV": -11.3, "upper_mark_eV": -8.1}, "Te 5p": {"electrons_per_atom": 4.5, "centre_eV": -1.88, "lower_mark_eV": -3.8, "upper_mark_eV": -0.6}}, "shares_within_0.3_eV_of_the_valence_band_top_percent": {"Te 5p": 59, "Ge 4s": 18, "Pa 5f": 16, "Pa 6d": 4, "Ge 4p": 1, "the rest": 2}, "shares_within_0.3_eV_of_the_conduction_band_bottom_percent": {"Pa 5f": 92, "Te 5p": 3, "Ge 4p": 3, "the rest": 1}, "shares_of_the_highest_filled_state_percent": {"Te 5p": 55, "Pa 5f": 25, "Ge 4s": 18, "the rest": 2}, "shares_of_the_lowest_empty_state_percent": {"Pa 5f": 96, "Ge 4p": 3, "the rest": 1}}, "structure": {"cell": {"a": 7.56, "b": 13.095, "c": 7.688, "beta": 109.1}, "sites": [["Na", "2a", 0, 0, 0], ["Na", "4g", 0, 0.3317, 0], ["Pa", "2d", 0, 0.5, 0.5], ["Ge", "4h", 0, 0.1663, 0.5], ["Te", "4i", 0.2417, 0, 0.7252], ["Te", "8j", 0.2416, 0.3333, 0.7251]], "relaxed_in": "r²SCAN+rVV10", "starting_structure": "a calculated one from the Alexandria database"}, "ground_state": {"method": "r²SCAN+rVV10", "program": "our DFT code", "energy_above_hull_meV_per_atom": 17, "magnetic_order": "none"}, "notes_on_the_results": {"notes": ["Part of Pa 6d lies far down, among the s bands, which pull its lower mark down to −10.5 eV, and can pull its centre too, which comes out at −3.22 eV, so neither is given as a value.", "Part of Ge 4p lies far down, among the s bands, which pull its lower mark down to −9.9 eV, and can pull its centre too, which comes out at −3.53 eV, so neither is given as a value."]}, "run_times": {"this_property": ["Our DFT code, r²SCAN+rVV10 single point with density of states (12 atoms, 4×4×4 k-mesh, 648-point k-mesh for the density of states): 63 s on 16 vCPUs (Intel Xeon)."]}}